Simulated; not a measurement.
{"formula": "CaPd6Si4", "space_group": "P-6m2", "property": "optical response and colour of a metal", "method": {"name": "r²SCAN", "program": "dft", "known_error": "In our tests on 21 metals, its reflectance near 633 nm missed the measured one by 4 percentage points in the median, but by 19 to 28 in copper, TiN and AuAl₂, and in an earlier test by 38 in VN."}, "notes": ["The spectrum is that of independent particles, without local fields or spin–orbit coupling. The free electrons' damping isn't calculated, but taken as 0.1 eV. The transitions between bands are smeared by 0.1 eV, and their lifetimes, which would smooth peaks and dips, are left out.", "A reflectance is a flat surface's at normal incidence, and the colour is that of its mirror reflection in daylight. They and ε are means over polarisations. The film is free-standing and has that mean ε, and the sunlight is AM1.5G. The sphere is far smaller than the wavelength, and a value for a range is a mean over photon energy. The dip is the lowest clear local minimum from 390 to 750 nm, and its place is only rough.", "The lowest plasmon is taken as the first energy at which ε₁ rises through zero with an ε₂ under 2, or under 5 if that zero is sharp. The strongest peak of energy loss can lie far higher. Over 8 eV ε₁ often grazes zero, so the plasmon can be many eV wide, and another zero could have counted. Its energy hasn't been tested against measurement."], "structure": {"cell": {"a": 7.125, "c": 3.837}, "sites": [["Ca", "1a", 0, 0, 0], ["Pd", "3j", 0.5341, 0.4659, 0], ["Pd", "3k", 0.1992, 0.8008, 0.5], ["Si", "1c", "1/3", "2/3", 0], ["Si", "3k", 0.8068, 0.1932, 0.5]], "relaxed_in": "r²SCAN", "starting_structure": "a calculated one from the Alexandria database"}, "values": {"unscreened_plasma_energy_of_free_electrons_eV": 3.74, "least_unscreened_plasma_energy_over_polarisations_eV": 3.54, "polarisation_of_plasmon_and_onset": "along c", "lowest_plasmon_eV": 17.79, "interband_onset_eV": null, "reflectance_percent": {"450 nm": 49, "550 nm": 44, "633 nm": 50, "650 nm": 51}, "permittivity_at_633_nm": {"ε1": -1.2, "ε2": 14}, "dip_in_reflectance": {"wavelength_nm": 560, "reflectance_percent": 44}, "interband_ε2": {"0.5 eV": 49, "0.75 eV": 51, "1 eV": 40, "1.25 eV": 32, "1.5 eV": 21, "2 eV": 14, "3 eV": 11, "5 eV": 7.6}, "plasmonic_quality_−ε1/ε2_at_633_nm": 0.08, "colour_CIELAB": {"L*": 74, "a*": 2, "b*": -3, "C*": 4}, "sunlight_absorbed_by_an_opaque_piece_percent": 42, "daylight_through_a_10_nm_film_percent": 31, "width_of_hyperbolic_range_eV": 0.0, "absorption_of_a_small_sphere_in_water_um2_per_um3": {"400 to 700 nm": 18, "700 to 1350 nm": 5.9}, "mean_interband_ε2_from_800_to_2500_nm": 39}, "ground_state": {"method": "r²SCAN", "program": "dft", "energy_above_hull_meV_per_atom": 0, "magnetic_order": "none"}, "notes_on_the_results": {"notes": ["The free electrons' plasma energy is 3.74 eV (3.5 across c and 4.1 along c). The plasmon is given for light polarised along c, where the crystal conducts best. That polarisation's ε₁ first rises through zero at 2.06 eV, but with an ε₂ of 8.6 that is too damped to count as a plasmon. The lowest zero that is sharp, or has little loss, is the plasmon at 17.79 eV.", "For light polarised along c, the ε₂ of the transitions between bands is already over 1 at 0.3 eV, the lowest energy that is looked at, so no onset is given. A clear window, in which it stays under 1 just above the plasmon, is looked for only where the plasmon lies under 5 eV.", "At 633 nm, depending on the polarisation, it reflects 52% across c and 45% along c, a contrast of 7 points.", "The absorption of a small sphere of it in water has no strong, clear peak between 0.5 and 5 eV, but rises to 56 μm² per μm³ by 5 eV. The sphere's plasmon needs ε₁ near −3.5 and a small ε₂.", "From 2.44 eV to 3.82 eV, ε₁ is negative for one polarisation and positive for another, and that is the widest of several such stretches. But to count as hyperbolic it has to be larger in size than ε₂ in both, and no such range is 0.05 eV wide. Within that stretch it comes nearest at 2.91 eV, where ε is −3.4 + 12i across c and 3.0 + 11i along c."]}, "run_times": {"this_property": ["r²SCAN single point with independent-particle optics (11 atoms, 396 k-points, 87 empty bands, k·p interpolation between the k-points): 54 min on 4 vCPUs (AMD EPYC)."]}}